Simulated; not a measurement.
{"formula": "C20H28Br2N8", "space_group": "P-1", "property": "Bader charges", "method": {"name": "r²SCAN+rVV10, with Bader's analysis of the density", "program": "our DFT code", "known_error": "In our tests on over 100 crystals, our DFT code's and VASP's mean charges of an element differed by 0.01 e in the median, and by about 0.3 e at most, in perchlorates, where our DFT code's match a calculation with all the electrons."}, "notes": ["Sites are numbered by element in the order of the structure's list, and are given only where an element's atoms differ by 0.05 e or more.", "A Bader charge is not an oxidation state: in a salt it's usually smaller, and in an alloy it also counts how the atoms share the space.", "Our own script averages the atoms' charges, and gives any maximum of the density on a bond between two like atoms of a non-metal or metalloid to those atoms.", "The remaining notes are on the crystal's structure and ground state.", "In a crystal of molecules, the gap in r²SCAN+rVV10 was typically 35 to 45% narrower than by G₀W₀ in our tests."], "values": {"mean_charges_e": {"C": 0.14, "H": 0.04, "N": -0.43, "Br": -0.19}, "charges_of_unlike_sites_e": {"C1": -0.02, "C2": 0.02, "C3": 0.33, "C4": 0.02, "C5": -0.03, "C6": 0.03, "C7": -0.02, "C8": 0.01, "C9": 0.04, "C10": 1.0, "H1": 0.09, "H2": 0.08, "H3": 0.06, "H4": 0.01, "H5": 0.0, "H6": 0.11, "H7": 0.05, "H8": -0.01, "H9": 0.04, "H10": 0.01, "H11": 0.0, "H12": -0.01, "H13": 0.07, "H14": 0.02, "N1": -0.35, "N2": -0.09, "N3": -0.65, "N4": -0.63}, "mean_basin_volumes_Å3": {"C": 8.7, "H": 6.4, "N": 13.0, "Br": 35.6}}, "structure": {"cell": {"a": 4.476, "b": 5.608, "c": 21.523, "alpha": 86.76, "beta": 84.84, "gamma": 80}, "sites": [["C", "2i", 0.009, 0.2148, 0.4642], ["C", "2i", 0.0265, 0.3223, 0.1654], ["C", "2i", 0.0595, 0.7588, 0.2973], ["C", "2i", 0.0747, 0.3601, 0.7532], ["C", "2i", 0.119, 0.0022, 0.0867], ["C", "2i", 0.1643, 0.4575, 0.212], ["C", "2i", 0.2061, 0.792, 0.4857], ["C", "2i", 0.2182, 0.006, 0.4497], ["C", "2i", 0.2623, 0.1274, 0.1335], ["C", "2i", 0.4503, 0.0096, 0.398], ["H", "2i", 0.0135, 0.3807, 0.4361], ["H", "2i", 0.0483, 0.122, 0.0471], ["H", "2i", 0.0716, 0.0808, 0.8929], ["H", "2i", 0.0776, 0.5494, 0.8701], ["H", "2i", 0.157, 0.7612, 0.81], ["H", "2i", 0.1791, 0.6225, 0.3287], ["H", "2i", 0.2141, 0.8793, 0.2775], ["H", "2i", 0.1809, 0.2194, 0.7856], ["H", "2i", 0.253, 0.4539, 0.7307], ["H", "2i", 0.2762, 0.3276, 0.2461], ["H", "2i", 0.3417, 0.5483, 0.1875], ["H", "2i", 0.3599, -0.0052, 0.1687], ["H", "2i", 0.3677, 0.6311, 0.4735], ["H", "2i", 0.4486, 0.2096, 0.1099], ["N", "2i", 0.1808, 0.0928, 0.665], ["N", "2i", 0.2818, 0.8623, 0.6797], ["N", "2i", 0.3397, 0.1822, 0.6175], ["N", "2i", 0.4839, 0.2062, 0.3601], ["Br", "2i", 0.4073, 0.7303, 0.0497]], "relaxed_in": "r²SCAN+rVV10", "starting_structure": "a measured one from the Crystallography Open Database"}, "ground_state": {"method": "r²SCAN+rVV10", "program": "our DFT code", "energy_above_hull_meV_per_atom": 238, "magnetic_order": "none"}, "notes_on_the_results": {"notes": ["The remaining notes are on the crystal's structure and ground state.", "Its volume ends 5% smaller than in the measured structure from which it began. The calculation leaves out thermal and zero-point expansion."]}, "run_times": {"this_property": ["Our DFT code, r²SCAN+rVV10 single point with Bader charges (58 atoms, 84 k-points): 27 s on 16 vCPUs (Intel Xeon)."]}}